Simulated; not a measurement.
{"reaction": "MoMe5 → MoMe4 + Me", "what": "Loss of Me from pentamethylmolybdenum as a radical, in the gas", "ligands": {"Me": "methyl"}, "about": "Each species is calculated as one uncharged molecule in vacuum, in its lowest form found, whatever its form in a real solid, liquid or vapour. Molecules are chosen to fill series, and some have never been made.", "series": ["Loss of Me from MMe5 as a radical, in the gas", "Loss of X from MoX5 as a radical, in the gas", "Loss of Me from MoMeₙ as a radical, in the gas"], "method": {"program": "The DFT code, in Gaussian basis sets, with all electrons and scalar relativity (X2C).", "structures": "Shapes, conformers and spins were searched with the learned potential OrbMol-v2. The lowest few of each spin were then relaxed in PBE0-D3(BJ), which also gave the harmonic vibrations. That used x2c-TZVPPall on C and H, and the energies' basis on other atoms.", "energies": "Single points on those structures, each with a search for lower electronic states, in x2c-TZVPPall (quadruple zeta from K on) with added diffuse functions, and with no counterpoise correction. Open shells are unrestricted, and so is a singlet where that lowers it. Each species has the spin that is lowest in ωB97M-V, which is the main method. ωB97M(2) is a double hybrid. Its second-order term can fail badly for a partly filled d shell, above all in the first row.", "CCSD(T)": "On restricted Hartree–Fock orbitals, in x2c-TZVPPall, plus MP2's change on going to x2c-QZVPPall with added diffuse functions. Hf to Hg instead have cc-pwCVTZ-PP and cc-pwCVQZ-PP, with core potentials. The valence is correlated, with any shells just under it, and the rest is frozen. It isn't extrapolated to a complete basis.", "thermal_terms": "An ideal gas at 1 bar, of rigid rotors with PBE0-D3(BJ)'s unscaled harmonic vibrations. The entropy of modes under about 100 cm⁻¹ is damped by Grimme's formula. Only one conformer counts, so entropies and free energies of floppy molecules are rough. All the methods share these terms, and the spin–orbit shift.", "charges_and_bond_orders": "Intrinsic charges and spin populations come from the DFT code's own form of intrinsic atomic orbitals, and bond orders are Wiberg–Mayer indices in similar orbitals.", "spin_orbit_coupling": "Its shift is that of self-consistent two-component PBE0, in a triple-zeta basis with spin–orbit core potentials on heavy atoms. A light degenerate radical has its first-order lowering instead, and a free F, Cl or Br atom has its hydride's shift plus that lowering (an atom's from the DFT code's built-in PBE atom)."}, "check_against_measurements": "On 30 measured transition metals' bond enthalpies (nearly all to F, Cl or methyl, and none of them to Zr or Hf), ωB97M-V is off by a mean of 18 kJ/mol (4.8%), and passes the marks that were set beforehand. Its changes between like molecules are 23% off, and 47 of the 49 clear ones have the right sign. The other methods' mean errors are PBE0-D3(BJ) 3.7%, r²SCAN-D4 6.2%, ωB97M(2) 5.3%, CCSD(T) 3.8% on 25. CCSD(T)'s leaves out 1 case with a free Cu atom or opposed spins, withheld by a rule made after this check showed that such values can be far off.", "check_of_the_search": "Of 139 random reactions that were searched again, with 2.5 times the effort and other random starts, 0 of 263 species and 2 of 32 saddles came out over 4 kJ/mol lower. The largest fall in a barrier was 41 kJ/mol (13%). The reaction enthalpies moved by a mean of 0.1 kJ/mol (0.04%). That leaves out 1 whose repeat hadn't ended.", "products_less_reactants": {"enthalpy_at_298_K_kJ_per_mol": {"ωB97M-V": 125.9, "PBE0-D3(BJ)": 123.1, "r²SCAN-D4": 118.3, "ωB97M(2)": 142.3, "CCSD(T)": 139.8}, "agreement": "The 5 values agree on its sign. They span 24 kJ/mol, or 19% of ωB97M-V's.", "its_parts_kJ_per_mol": {"ωB97M-V electronic energy": 142.7, "spin–orbit shift": 0.0, "PBE0-D3(BJ) zero-point energy": -22.7, "heating to 298 K": 5.9}, "PBE0-D3(BJ)_entropy_at_298_K_J_per_mol_K": 153, "ωB97M-V_Gibbs_energy_at_1_bar_kJ_per_mol": {"298 K": 80, "500 K": 49, "700 K": 17}, "D3(BJ)_dispersion's_part_of_PBE0's_value_kJ_per_mol": 13.7}, "the_broken_bond_in_PBE0-D3(BJ)": {"ligand": "Me", "distances_Å": {"Mo–C": 2.12}, "bond_order": 0.91, "relaxed_force_constant_N_per_m": 198, "ligand's_intrinsic_charge_e": -0.23, "ligand's_Bader_charge_e": -0.33, "electronic_energy_to_part_the_unrelaxed_fragments_kJ_per_mol": 246, "their_relaxation_afterwards_kJ_per_mol": {"the rest": -73, "the ligand": -33}}, "ceilings_on_the_rate": {"method": "A rough ceiling, as no path was searched: the equilibrium constant, times the rate at which the two products would rejoin if every collision of hard spheres 5 Å across did so, and at most kT/h. A barrier to rejoining, a change of spin or the need to line up makes the real rate lower, perhaps by powers of ten. It's the forward rate alone, in the high-pressure limit, so a small molecule at a reactor's pressure can be far slower, and a surface far faster. The rates aren't checked against measurements, and an error of 10 kJ/mol changes one 8-fold at 300 °C. The methods share their entropies, whose error can be tenfold too, and isn't in the spread.", "200 °C": {"log10_of_the_rate_per_s": {"ωB97M-V": 4.2, "PBE0-D3(BJ)": 4.5, "r²SCAN-D4": 5.0, "ωB97M(2)": 2.4, "CCSD(T)": 2.7}, "spread_across_methods_in_powers_of_ten": 2.7, "in_ωB97M-V": {"set_by": "the products' parting", "ΔH_kJ_per_mol": 126, "log10_of_the_prefactor_of_exp(−ΔH/RT)_per_s": 18.1}}, "300 °C": {"log10_of_the_rate_per_s": {"ωB97M-V": 6.6, "PBE0-D3(BJ)": 6.9, "r²SCAN-D4": 7.3, "ωB97M(2)": 5.1, "CCSD(T)": 5.3}, "spread_across_methods_in_powers_of_ten": 2.2, "in_ωB97M-V": {"set_by": "the products' parting", "ΔH_kJ_per_mol": 126, "log10_of_the_prefactor_of_exp(−ΔH/RT)_per_s": 18.1}}, "400 °C": {"log10_of_the_rate_per_s": {"ωB97M-V": 8.3, "PBE0-D3(BJ)": 8.5, "r²SCAN-D4": 8.9, "ωB97M(2)": 7.0, "CCSD(T)": 7.2}, "spread_across_methods_in_powers_of_ten": 1.9, "in_ωB97M-V": {"set_by": "the products' parting", "ΔH_kJ_per_mol": 125, "log10_of_the_prefactor_of_exp(−ΔH/RT)_per_s": 18.0}}}, "species": [{"species": "MoMe5", "name": "pentamethylmolybdenum", "formula": "C5H15Mo", "spin": "doublet", "⟨S²⟩_in_ωB97M-V": 0.76, "starts_relaxed": {"by the learned potential": 16, "by DFT, until clearly higher": 1}, "in_PBE0-D3(BJ)": {"bonds_to_the_centre": [{"ligand": "Me", "count": 1, "distances_Å": {"Mo–C": 2.076}, "bond_order": 0.95, "relaxed_force_constant_N_per_m": 230, "ligand's_intrinsic_charge_e": -0.28}, {"ligand": "Me", "count": 4, "distances_Å": {"Mo–C": 2.116}, "bond_order": 0.91, "relaxed_force_constant_N_per_m": 200, "ligand's_intrinsic_charge_e": -0.24}], "angles_degrees": {"C–Mo–C": [80, 81, 114, 115, 131]}, "centre's_charge_e": {"intrinsic": 1.22, "Bader": 1.7}, "centre's_intrinsic_spin_population": 1.15, "dipole_moment_D": 1.32, "highest_filled_level_eV": -5.66, "orbital_gap_eV": 4.33, "zero_point_energy_kJ_per_mol": 464.7, "entropy_at_298_K_J_per_mol_K": 448, "strongest_harmonic_infrared_bands_[cm⁻¹,km/mol]": [[491, 34], [528, 55], [3008, 48], [3099, 74], [3136, 40]], "atoms_Å": "Mo 0.000 0.000 0.000; C -1.702 1.189 -0.025; H -1.427 2.222 0.216; H -2.427 0.831 0.714; H -2.166 1.168 -1.017; C -0.293 -1.964 -0.729; H 0.630 -2.461 -1.036; H -0.820 -2.602 -0.017; H -0.910 -1.829 -1.627; C 1.165 0.116 -1.764; H 1.216 1.184 -2.009; H 0.700 -0.426 -2.590; H 2.187 -0.244 -1.635; C 1.723 0.969 0.765; H 1.394 1.484 1.676; H 2.124 1.698 0.057; H 2.517 0.274 1.046; C 0.284 -1.090 1.793; H 0.607 -0.456 2.621; H 0.985 -1.920 1.685; H -0.701 -1.517 2.020"}}, {"species": "MoMe4", "name": "tetramethylmolybdenum", "formula": "C4H12Mo", "spin": "triplet", "⟨S²⟩_in_ωB97M-V": 2.018, "spins_tried": ["singlet", "triplet"], "electronic_energies_of_other_low_spins_over_this_one_kJ_per_mol": {"broken-symmetry singlet (a mixture of spins, with ⟨S²⟩ = 1.00 in ωB97M-V)": {"ωB97M-V": 38.1, "PBE0-D3(BJ)": 43.1, "r²SCAN-D4": 50.0, "ωB97M(2)": 38.0}}, "starts_relaxed": {"by the learned potential": 22, "by DFT, until clearly higher": 2}, "in_PBE0-D3(BJ)": {"bonds_to_the_centre": [{"ligand": "Me", "count": 4, "distances_Å": {"Mo–C": 2.089}, "bond_order": 0.94, "relaxed_force_constant_N_per_m": 221, "ligand's_intrinsic_charge_e": -0.29}], "angles_degrees": {"C–Mo–C": [109, 110]}, "centre's_charge_e": {"intrinsic": 1.17, "Bader": 1.59}, "centre's_intrinsic_spin_population": 2.08, "dipole_moment_D": 0.0, "highest_filled_level_eV": -5.75, "orbital_gap_eV": 4.73, "zero_point_energy_kJ_per_mol": 363.8, "entropy_at_298_K_J_per_mol_K": 407, "strongest_harmonic_infrared_bands_[cm⁻¹,km/mol]": [[531, 105], [633, 148], [1420, 30], [2994, 24], [3087, 69]], "atoms_Å": "Mo 0.000 0.000 0.000; C -1.694 -1.218 0.107; H -1.569 -1.987 0.879; H -1.870 -1.718 -0.853; H -2.582 -0.623 0.354; C 0.303 0.936 1.842; H -0.562 1.554 2.109; H 1.190 1.581 1.808; H 0.450 0.190 2.631; C 1.666 -1.167 -0.472; H 1.829 -1.935 0.293; H 1.528 -1.667 -1.438; H 2.567 -0.544 -0.532; C -0.275 1.449 -1.479; H 0.604 2.100 -1.552; H -0.436 0.978 -2.456; H -1.148 2.071 -1.249"}}, {"species": "Me", "name": "methyl radical", "formula": "CH3", "smiles": "[CH3]", "spin": "doublet", "⟨S²⟩_in_ωB97M-V": 0.753}], "run_times": ["search over shapes, conformers and spins, with the learned potential OrbMol-v2, 3 runs (4 to 21 atoms): 14 to 67 s each on 4 vCPUs (AMD EPYC, Intel Xeon).", "PBE0-D3(BJ) relaxations and vibrations, in the DFT code, 2 runs (17 to 21 atoms): 192 to 257 s each on 8 vCPUs (AMD EPYC).", "single points in four functionals, with PBE0's charges and bond orders, in the DFT code, 3 runs (17 to 21 atoms): 83 to 188 s each on 8 vCPUs (AMD EPYC).", "PBE0-D3(BJ) relaxations and vibrations, in the DFT code (4 atoms): 14 s on 4 vCPUs (Intel Xeon).", "single points in four functionals, with PBE0's charges and bond orders, in the DFT code (4 atoms): 15 s on 4 vCPUs (AMD EPYC).", "PBE0 single points without and with spin–orbit coupling, in the DFT code (21 atoms): 98 s on 8 vCPUs (AMD EPYC).", "CCSD(T) in a triple-zeta basis, and MP2 in a quadruple-zeta one, in the DFT code, in which at least one calculation stopped for want of memory (21 atoms): 361 s on 16 vCPUs (AMD EPYC).", "CCSD(T) in a triple-zeta basis, and MP2 in a quadruple-zeta one, in the DFT code (21 atoms): 1,117 s on 32 vCPUs (AMD EPYC).", "PBE0 single points without and with spin–orbit coupling, in the DFT code, 2 runs (4 to 17 atoms): 3 to 319 s each on 4 vCPUs (AMD EPYC).", "CCSD(T) in a triple-zeta basis, and MP2 in a quadruple-zeta one, in the DFT code (17 atoms): 693 s on 16 vCPUs (AMD EPYC).", "CCSD(T) in a triple-zeta basis, and MP2 in a quadruple-zeta one, in the DFT code (4 atoms): 4 s on 4 vCPUs (AMD EPYC).", "PBE0-D3(BJ) single points of the two unrelaxed fragments, in the DFT code (17 atoms): 11 s on 4 vCPUs (AMD EPYC)."]}